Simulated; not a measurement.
{"formula": "NaCa2IO6", "space_group": "P2_1/c", "property": "point defect", "of": {"defect": "interstitial H"}, "method": {"name": "DD-RSH-CAM supercell at one k-point, with the atoms held where r²SCAN left them after a search in PBEsol, and corrected for its size", "program": "VASP 6.6.1, with our DFT code for the band gap and the permittivities, and pydefect 0.10.1 for the correction"}, "notes": ["Charges from +1 to −1 were calculated, in a supercell of 80 atoms whose images lie 11.0 Å apart. There, at one mean-value k-point, away from Γ, VASP relaxed eleven defect structures with PBEsol, and then, with r²SCAN, the best at each charge that the defect held. A relaxation stops, often at its first step in the second functional, once it is predicted to gain under 4 meV more in the first or 8 meV in the second, and that gain is counted. One that runs out of steps may have up to 50 meV left. The size correction (after Kumagai and Oba) uses a static permittivity of 8.8 to 12.4 by axis.", "VASP then ran DD-RSH-CAM on three of the defect's structures and on the perfect cell, with the atoms held. Those are the states that were stable in r²SCAN or might become so, and the hybrid hasn't tested any other charge. The valence-band top is the perfect cell's highest level, moved by r²SCAN's step from its k-point to the true top, and the gap of 7.1 eV is DD-RSH-CAM's by our DFT code. These values leave out spin–orbit coupling, which hardly changes the ground state's gap. DD-RSH-CAM's share of exact exchange falls from 100% at short range to 32% at long range, which is the inverse of the crystal's electronic permittivity, and is half way between at 0.3 Å.", "Only its likeliest places were calculated, so a lower one may have been missed. Only the nearest neighbours are listed, so longer bonds may be left out.", "In our tests on nine oxides of Zn, Cd or main-group metals, DD-RSH-CAM's gap was always wider than the measured one, by 0.7 eV on average. So this gap may be too wide, and levels may lie nearer one edge or both than is given.", "The remaining notes are on the crystal's structure and ground state.", "The gap in r²SCAN is typically 20 to 30% too narrow, by our tests."], "caution": "Some of these results are doubtful; see the notes after them.", "structure": {"cell": {"a": 5.517, "b": 5.797, "c": 9.566, "beta": 124.07}, "sites": [["Na", "2a", 0, 0, 0], ["Ca", "4e", 0.2246, 0.0593, 0.7436], ["I", "2d", 0.5, 0, 0.5], ["O", "4e", 0.1769, 0.1749, 0.4543], ["O", "4e", 0.2636, 0.7333, 0.4276], ["O", "4e", 0.3933, 0.0565, 0.2789]], "relaxed_in": "r²SCAN", "starting_structure": "a calculated one from the Materials Project"}, "values": {"host_band_gap_eV": 7.09, "stable_charges": [1, -1], "transition_levels": [{"charges": "+1/-1", "above_valence_band_eV": 5.07, "below_conduction_band_eV": 2.02}]}, "ground_state": {"method": "r²SCAN", "program": "our DFT code", "energy_above_hull_meV_per_atom": 0, "magnetic_order": "none"}, "notes_on_the_results": {"notes": ["As the Fermi level rises through the gap, the defect's charge goes from +1 to −1. (+1/−1) lies 5.07 eV above the valence-band top and 2.02 eV below the conduction-band bottom. It takes more than one electron at once (negative U), and there the charge 0 lies 0.25 eV higher.", "Counting from the valence-band top, the study from r²SCAN's energies, in HSE06's gap of 4.9 eV, has (+1/−1) at 3.42 eV. That puts (+1/−1) 1.47 eV below HSE06's conduction-band bottom.", "At a charge of +1, it has 1 O at 0.98 Å. At a charge of −1, it has 1 O at 1.00 Å, and one O atom has moved 0.8 Å towards it.", "At a charge of −1, DD-RSH-CAM leaves a force of 1.5 eV/Å, net of any in the perfect cell, on an atom, so that state might gain up to some tenths of an eV by relaxing."], "on_the_method": {"known_error": "This sort of defect wasn't checked systematically, but donors' levels deeper than 0.1 eV were 0.4 eV from measured ones on average, and anion vacancies' 0.2 eV."}}, "run_times": {"this_property": ["Our DFT code, r²SCAN DFPT permittivity and Born charges with their ground state (20 atoms, 36 k-points, further k-points of its own for the field's response): 15 s on 16 vCPUs (AMD EPYC).", "Our DFT code, RPA@r²SCAN dielectric matrix at one q-point with its ground state (20 atoms, 2 k-points, 1,057 empty bands, 150 eV screening cutoff): 46 s on 16 vCPUs (Intel Xeon).", "Our DFT code, DD-RSH-CAM single point (20 atoms, 24 k-points): 83 s on 16 vCPUs (Intel Xeon).", "Our DFT code, DD-RSH-CAM's screened stand-in single point with band energies (20 atoms, 24 k-points, bands at 3 k-points): 80 s on 16 vCPUs (Intel Xeon).", "Our DFT code, r²SCAN single point (20 atoms, 36 k-points): 14 s on 4 vCPUs (Intel Xeon).", "Our DFT code, HSE06 single point with band energies (20 atoms, 24 k-points, bands at 3 k-points): 67 s on 16 vCPUs (Intel Xeon).", "Our DFT code, r²SCAN single point with band energies (20 atoms, 72 k-points, bands at 4 k-points): 19 s on 4 vCPUs (Intel Xeon).", "Our DFT code, r²SCAN DFPT Γ-point phonons, permittivity and Born charges with their ground state (20 atoms, 36 k-points, further k-points of its own for the field's response): 41 s on 16 vCPUs (AMD EPYC).", "pydefect, finite-size charge corrections, 13 runs: 2 to 3 s each on 4 vCPUs (AMD EPYC), summing to 30 s.", "Its runs, timed or not, include those on the perfect crystal, and the semilocal search for the defect's structures."]}}